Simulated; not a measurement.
{"formula": "SrIn2Se2S2", "space_group": "Cccm", "property": "electric field gradients and quadrupole couplings", "method": {"name": "r²SCAN+rVV10", "program": "dft", "known_error": "In our tests on 74 crystals, 83 quadrupole couplings of various elements lay typically 10% from the measured ones, and within 25% four times in five, though small ones can be far off."}, "notes": ["The gradients are for atoms at rest. Vzz is the tensor's principal value of largest size. A coupling is the size of eQVzz/h, for the isotope's tabulated quadrupole moment Q (Stone, IAEA, INDC(NDS)-0833, 2021).", "Spin–orbit coupling is left out, which can move the gradients at and beside In. In our tests it moved some heavy elements' by next to nothing, and Bi's in Bi₂Se₃ by over half.", "The remaining notes are on the crystal's structure and ground state.", "The gap in r²SCAN+rVV10 is typically 20 to 30% too narrow, by our tests."], "structure": {"cell": {"a": 6.661, "b": 10.644, "c": 10.784}, "sites": [["Sr", "4a", 0, 0, 0.25], ["In", "8l", 0.0028, 0.2769, 0], ["Se", "8k", 0.25, 0.25, 0.318], ["S", "8l", 0.2146, 0.0763, 0]], "relaxed_in": "r²SCAN+rVV10", "starting_structure": "a calculated one, made by putting other elements into a structure from the Materials Project or the Crystallography Open Database and relaxing it with the learned potential PET-OMat"}, "values": {"sites": {"Sr": {"Vzz_1e21_V_per_m2": 2.25, "asymmetry": 0.5, "isotope": "87Sr", "quadrupole_coupling_size_MHz": 16.6, "highest_NQR_line_MHz": 2.71}, "In": {"Vzz_1e21_V_per_m2": -9.1, "asymmetry": 0.45, "Vzz_axis": "at 15° to its shortest bond (to S)", "isotope": "115In", "quadrupole_coupling_size_MHz": 170, "highest_NQR_line_MHz": 27.8}, "Se": {"Vzz_1e21_V_per_m2": -21.6, "asymmetry": 0.35}, "S": {"Vzz_1e21_V_per_m2": -9.24, "asymmetry": 0.64, "isotope": "33S", "quadrupole_coupling_size_MHz": 15.5, "highest_NQR_line_MHz": 8.27}}}, "ground_state": {"method": "r²SCAN+rVV10", "program": "dft", "energy_above_hull_meV_per_atom": 13, "magnetic_order": "none"}, "notes_on_the_results": {"notes": ["By Löwdin's projections, In's p orbital along the axis of Vzz holds 0.53 electrons, and the two across it 0.50 each on average. These counts move charge from anions to cations, so they compare only between sites with like neighbours, and to about 0.03 electron. In our tests an imbalance of under 0.2 electron followed the gradient poorly."]}, "run_times": {"this_property": ["r²SCAN+rVV10 single point with electric field gradients (14 atoms, 108 k-points): 29 s on 4 vCPUs (AMD EPYC).", "r²SCAN+rVV10 single point (14 atoms, 108 k-points): 38 s on 4 vCPUs (AMD EPYC).", "Together these used 4.5 vCPU-minutes."]}}